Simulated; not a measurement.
{"formula": "Bi2Te3", "space_group": "P-3m1", "property": "refractive index and optical absorption", "method": {"name": "r²SCAN+rVV10 by independent particles, moved to HSE06's gap, without excitons, local fields, phonons or spin–orbit coupling", "program": "dft", "known_error": "In our test on PbTe, whose gap spin–orbit coupling nearly closes, this method falsely made it a solar cell of 28% efficiency."}, "notes": ["Local fields would lower the index and the absorption most for light polarised perpendicular to its layers. In our tests on four layered semiconductors, that index less the one within the layers was 0.2 to 0.6 too high, so a large birefringence may be half the real one, and a small one many times too small or of the wrong sign. If p, d or f levels of Bi and Te form a band edge, spin–orbit coupling mixes them, which can brighten a weak or forbidden transition, though not one that parity forbids.", "The onsets share the error of HSE06's gap. In our tests on 56 compounds of Tl, Pb or Bi, HSE06 without spin–orbit coupling missed the measured gap by 0.5 eV on average, and was usually too wide.", "The remaining notes are on the crystal's structure and ground state.", "The ground state's two gaps alone don't show whether spin–orbit coupling has inverted the bands.", "Without spin–orbit coupling, the gap in r²SCAN+rVV10 of a compound of Pb, Bi or Po can be far wider than the real one, as it is in PbTe and Bi₂Te₃.", "With spin–orbit coupling a gap in r²SCAN+rVV10 is usually too narrow, unless the bands are inverted, so it needn't be nearer the real one than the gap without."], "caution": "Some of these results are doubtful; see the notes after them.", "structure": {"cell": {"a": 4.376, "c": 10.745}, "sites": [["Bi", "2d", "1/3", "2/3", 0.1907], ["Te", "1a", 0, 0, 0], ["Te", "2d", "1/3", "2/3", 0.6492]], "relaxed_in": "r²SCAN+rVV10", "starting_structure": "a calculated one from the Alexandria database"}, "values": {"refractive_index_at_long_wavelengths": 4.64, "electronic_permittivity": 21.5, "refractive_index_at_589_nm": 7.23, "refractive_index_at_589_nm_by_polarisation": {"across c": 7.12, "along c": 7.59}, "birefringence_at_long_wavelengths": 0.203, "birefringence_at_589_nm": 0.475, "abbe_number": null, "onset_of_direct_absorption_at_1_per_μm_eV": 1.22, "onset_above_band_gap_eV": 0.2, "onset_of_direct_absorption_at_10_per_μm_eV": 1.56, "direct_absorption_at_589_nm_per_μm": 45, "efficiency_of_an_ideal_solar_cell_0.5_μm_thick_by_direct_absorption_percent": 26.9}, "measured": ["Measured on Bi2Te3 (R-3m): electronic permittivity 85 (in the basal plane).", "Measured on Bi2Te3 (phase not stated): electronic permittivity 85 (in the basal plane, 15 K, infrared reflectance).", "Measured on Bi2Te3 (R-3m): electronic permittivity 85 (single crystal, in the basal plane, infrared optics).", "Measured on Bi2Te3 (R-3m): refractive index 9.2 (single crystal, at 11000 nm, 118 K, infrared).", "Measured on Bi2Te3 (phase not stated): refractive index 9.2 (single crystal, in the basal plane, over 8-14 um wavelength).", "Measured on Bi2Te3 (R-3m): refractive index 9.2.", "Measured on Bi2Te3 (R-3m): refractive index 9 (at 15000 nm)."], "ground_state": {"method": "r²SCAN+rVV10", "program": "dft", "energy_above_hull_meV_per_atom": 0, "magnetic_order": "none"}, "notes_on_the_results": {"notes": ["Spin–orbit coupling takes much of HSE06's gap, so this spectrum, which lacks it, may be far from the real one.", "Every transition is moved up by 0.17 eV, which makes the least direct gap 1.02 eV, as in HSE06. That is also its band gap.", "The transition across r²SCAN+rVV10's least direct gap, at Γ, is weak: its Kane energy 2|p|²/m is 0.66 eV, as a mean over polarisations (0.00 across c and 2.0 along c). The first transition at that point whose mean Kane energy is 1 eV or more lies 0.41 eV higher.", "The polarisations' onsets lie close together: their spread, from where one reaches 1 per μm to where all do, is 0.07 eV.", "Up to 8 eV, the mean ε₂, smoothed, has peaks of 58 at 2.4 eV and 5.6 at 7.4 eV.", "Light of 589 nm lies above the direct gap, so the index there is the real part of a complex one, which we haven't tested and which can change fast with the wavelength. The mean index doesn't rise from 656 nm to 486, where it is 6.58 and 5.25, so it has no Abbe number.", "Sunlight (AM1.5G) offers 46.9 mA/cm² above the band gap of 1.02 eV, of which a film 500 nm thick on a mirror, with no reflection at its front, absorbs 40.0. With only the radiative loss of a perfect absorber with that gap, a film's efficiency would be 26.9%.", "Spin–orbit coupling, which is left out, narrows the least direct gap by 0.89 eV, and may move the onsets by as much. A solar cell's efficiency could be far from this one.", "Spin–orbit coupling may invert these bands, which would make this spectrum's edge false.", "The remaining notes are on the crystal's structure and ground state.", "The crystal's relaxation began in space group C2/m with 5 atoms in the primitive cell, and ended within 0.03 Å of the higher symmetry of space group P-3m1."]}, "run_times": {"this_property": ["HSE06 single point with band energies (5 atoms, 72 k-points, bands at 5 k-points): 15 s on 16 vCPUs (AMD EPYC).", "r²SCAN+rVV10 single point with independent-particle optics, 2 runs (5 atoms, 192 k-points): 16 s (1 k-point for the optics, 10 empty bands) and 3.4 min (31 empty bands) on 4 vCPUs (AMD EPYC).", "Together these used 19 vCPU-minutes."]}}